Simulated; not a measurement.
{"film": "amorphous In–Ga–Zn oxide (In:Ga:Zn = 1:2:1)", "defect": "one added H", "method": "Plane-wave PAW DFT in VASP 6.6.1, with the potentials In_d, Ga_d_GW, Zn, O and H, at 450 eV, in a periodic amorphous cell of about 72 metal atoms, made self-consistent at the one k-point (¼, ¼, ¼). Each run begins with a rough one in PBEsol, which in a charged cell gives a BRMIX warning, as it starts from neutral atoms. Every run is a single point at a structure that r²SCAN relaxed in our DFT code, in a cell that a learned potential had quenched. A defect's structure is a minimum from a search about one site. It needn't be the lowest there, nor its charge the stable one. The cell has one defect for about 100 O, and a uniform background cancels any charge. Its O are matched to the perfect film's by the least movement, which also names any vacant site, and a distance from the defect is from the nearest of that site and its H. r²SCAN and LAK are meta-GGAs, and HSE06 is a screened hybrid. A shift is a core electron's binding energy, as XPS sees it, less its element's mean in the perfect cell. An initial-state shift has no hole, and is that of the depth of r²SCAN's 1s level, for the metals too. A shift with the hole comes from the cost in total energy of taking an electron from one atom's O 1s, In 3d, Ga 2p or Zn 2p shell and out of the cell, while the valence electrons relax, without spin, and the atoms and the other core electrons are held. That cost less the 1s level's depth is set against its mean over eight O, or two atoms of that metal, drawn at random from the perfect cell, and the difference is added to the initial-state shift. A defect's cell is aligned with the perfect one on the levels of the half of the atoms that lie furthest from the defect. The atoms described are any hydroxyl's O, the nearest metal to any H on metal and, where electrons are trapped, the nearby metal or pair of metals whose spheres gain most s electrons in r²SCAN. Beside an H, those must also match the metals that hold the electrons in our DFT code. If that leaves no O or no metal, the most changed one is added, which is that within 4 Å whose 1s level the defect moves most, up or down. In, Ga and Zn count as bonded to O within 2.65, 2.35 and 2.5 Å, and to H within 2.45, 2.2 and 2.25, and H to O within 1.3.", "film's_making": "The film is modelled by 8 cubic, periodic and stoichiometric cells of 171 atoms, with no surface and no hydrogen of their own. A learned potential cooled each from a melt, at 10 K/ps from 1,900 to 700 K, at no pressure. r²SCAN relaxed the cells to zero pressure, though a cube keeps a shear stress of about 1 GPa, and aged them: it put a vacancy (neutral, and +2) or a proton at each O, or a hydride beside each metal atom, relaxed, undid that and relaxed again, and kept any form that was over 0.04 eV lower with no O–O or metal–metal bond. A wider search can still find lower ones. A sputtered or ALD film isn't made so, and its structure may differ.", "known_errors": "An initial-state shift can have the wrong sign beside a defect: in our first 450 or so defects, r²SCAN's hole added 0.4 to 1.0 eV at a hydroxyl, and took 0.3 to 1.0 eV from a metal with trapped electrons, 0.2 ± 0.1 from a hydride's metal and 0.1 ± 0.2 from an O beside a vacancy. Beside a charged defect that was alone, with no free carriers, the shifts would be roughly 0.2 eV higher for each positive charge and lower for each negative one, which can be 100% of them, and that isn't added. The few drawn atoms leave the zero of the shifts with a hole unsure by about 0.04 eV, or 8% of a shift of 0.5 eV. In five defects' cells, a cutoff of 600 eV or four k-points moved r²SCAN's shifts by at most 0.01 eV, or 2% of their mean size. Between gases, such shifts were within about 5% of those of PySCF with all electrons, though each metal had only two or three gases. No larger cell was tried, and no second code has repeated a film.", "lab_check": "Against hydroxyls' measured O 1s shifts in eight crystalline hydroxides and oxyhydroxides, r²SCAN's were 14% (0.16 eV) off on average, mostly too small, which passes our bar of 25%. LAK's and HSE06's were 12% off. In amorphous InGaZnO₄, ZnGa₂O₄ and ZnAl₂O₄, seven separations of O 1s from a metal's line, less the same in that metal's own oxide, were 92% (0.23 eV) off in r²SCAN, which misses that bar, though the sources themselves scatter by 0.1 to 0.3 eV. The shifts of metal–metal bonds in GaSe and InSe had the right sign and were 33% too small, but are too few for a test. No shift at a vacancy or a hydride was checked.", "series": "XPS shifts: added H atoms in amorphous In–Ga–Zn oxide (In:Ga:Zn = 1:2:1)", "cell": {"name": "cell 1, site 136", "atoms_with_no_defect": "In18 Ga36 Zn18 O99", "side_Å": 12.86, "film's_density_g/cm³": 5.66}, "charge": "−1", "hydrogen_is": "H on metal", "atoms_within_4_Å_of_the_defect_or_described_below,_by_their_numbers_in_this_cell,_xyz_in_Å": "H 171: 0.00 0.00 0.00; Ga 48: 1.08 -0.54 1.15; Zn 59: -1.15 1.15 0.64; O 133: 0.57 1.26 1.96; O 136: 0.35 -2.28 0.70; O 147: -2.38 -0.35 0.08; Ga 45: -1.41 -2.04 -0.03; O 155: 0.88 0.75 -2.24; O 139: 2.58 -0.38 0.08; Zn 66: -0.82 -0.20 -2.56; O 148: -1.00 2.47 -0.75; O 149: -1.00 -1.93 -1.83; Ga 19: 2.35 -0.37 -1.87; Ga 35: 0.80 2.53 -1.72; Ga 51: 2.00 2.36 1.38; O 152: 1.38 -1.14 2.95; O 116: 1.98 -2.17 -1.86; O 130: -2.06 -2.17 1.90; Ga 43: 1.51 -3.25 -0.41; O 160: 1.87 3.07 -0.31; Zn 61: -0.32 -2.32 2.90; Ga 30: -3.38 -0.75 1.68; O 114: -2.66 2.44 1.53; O 169: -2.57 1.00 -2.80", "about_this_form": ["This form came from a search for H on metal, which usually isn't the lowest at this charge: in r²SCAN a hydroxyl beside a metal–metal bond is often lower.", "The film doesn't go back once this defect is undone, so its changes include a lasting rearrangement."], "atoms": [{"line": "O 1s of atom 136", "is": "the most changed O within 4 Å", "neighbours_(and_how_many_O_each_metal_has)": "Ga at 1.88 Å (4 O), Ga at 1.92 Å (5 O), Ga at 1.93 Å (4 O), Zn at 2.30 Å (5 O)", "from_the_defect_Å": 2.41, "in_the_perfect_film": "Ga at 1.88 Å (5 O), Ga at 1.93 Å (5 O), Ga at 1.98 Å (5 O)", "moved_from_there_Å": 0.27, "initial-state_shift_in_r²SCAN_eV": 0.24, "of_which_the_change_from_the_perfect_film_eV": 0.54, "shift_with_the_hole_eV": {"r²SCAN": 0.26, "LAK": 0.23, "HSE06": 0.26}}, {"line": "Ga 2p of atom 48", "is": "the nearest metal to an H on metal", "neighbours": "O at 1.85, 1.92, 1.93 and 2.03 Å; H at 1.67 Å; nearest metal Zn at 2.84 Å", "from_the_defect_Å": 1.67, "in_the_perfect_film": "O at 1.89, 1.91, 1.93, 1.98 and 2.02 Å; nearest metal Ga at 2.75 Å", "moved_from_there_Å": 1.66, "initial-state_shift_in_r²SCAN_eV": 0.36, "of_which_the_change_from_the_perfect_film_eV": 0.29, "shift_with_the_hole_eV": {"r²SCAN": 0.14, "LAK": 0.17, "HSE06": 0.13}}], "other_atoms_within_4_Å": {"columns": "the atom (and its neighbours), its distance from the defect in Å, its initial-state shift in r²SCAN, and the change in that from the perfect film, in eV", "rows": ["Zn 59 (4 O and 1 H, was 4 O) 1.74 0.77 0.43", "O 133 (InGa2Zn, was InGaZn) 2.39 0.49 0.46", "O 147 (InGa2Zn, was Ga2Zn) 2.41 0.40 0.18", "Ga 45 (5 O) 2.49 0.04 0.25", "O 155 (Ga2Zn) 2.52 0.18 0.11", "O 139 (Ga3) 2.60 0.27 0.29", "Zn 66 (4 O) 2.70 -0.01 0.18", "O 148 (InGaZn2) 2.77 0.17 0.20", "O 149 (InGaZn) 2.85 -0.49 0.21", "Ga 19 (4 O) 3.02 0.09 0.27", "Ga 35 (5 O) 3.16 0.01 0.21", "Ga 51 (4 O) 3.39 0.14 0.28", "O 152 (InGaZn2) 3.45 0.12 -0.01", "O 116 (Ga3) 3.48 -0.06 0.07", "O 130 (Ga3Zn) 3.54 0.05 0.10", "Ga 43 (4 O, was 5 O) 3.61 -0.04 0.16", "O 160 (Ga2Zn2) 3.61 0.05 0.19", "Zn 61 (5 O, was 4 O) 3.73 0.12 0.20", "Ga 30 (5 O) 3.85 0.07 0.02", "O 114 (In2GaZn) 3.92 0.62 0.24", "O 169 (InGaZn2) 3.93 0.69 0.01"]}, "initial-state_shifts_in_r²SCAN_of_the_cell's_99_O": {"mean_change_from_the_perfect_film_of_the_13_within_4_Å_eV": 0.2, "greatest_eV": {"here": 0.84, "at_the_same_sites_in_the_perfect_film": 0.74}, "number_over_+0.8_eV": {"here": 2, "at_the_same_sites_in_the_perfect_film": 0}}, "rough_addition_to_the_shifts_beside_the_defect_if_it_were_alone,_with_no_background_or_free_carriers,_as_a_point_charge_in_the_film's_calculated_static_permittivity_eV": -0.21, "mean_seconds_for_one_hole_on_16_vCPUs,_with_the_last_two_starting_from_r²SCAN's_orbitals": {"the start in PBEsol": 257, "r²SCAN": 445, "LAK": 480, "HSE06": 2732}, "run_times": ["r²SCAN ground state, with core levels and field gradients, in VASP, 2 runs (171 to 172 atoms): 694 to 835 s each on 16 vCPUs (AMD EPYC, Intel Xeon).", "single points with a core hole in r²SCAN, then LAK, then HSE06, in VASP, 2 runs (172 atoms): 3,057 to 4,776 s each on 16 vCPUs (AMD EPYC, Intel Xeon).", "LAK ground state, with core levels and field gradients, in VASP (172 atoms): 1,147 s on 16 vCPUs (AMD EPYC).", "HSE06 ground state, with core levels and field gradients, in VASP (172 atoms): 3,079 s on 16 vCPUs (Intel Xeon)."]}